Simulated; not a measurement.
{"formula": "PdAuAl4", "space_group": "P4/mmm", "property": "Bader charges", "method": {"name": "r²SCAN, with Bader's analysis of the density", "program": "our DFT code", "known_error": "In our tests on over 100 crystals, our DFT code's and VASP's mean charges of an element differed by 0.01 e in the median, and by about 0.3 e at most, in perchlorates, where our DFT code's match a calculation with all the electrons."}, "notes": ["A Bader charge is not an oxidation state: in a salt it's usually smaller, and in an alloy it also counts how the atoms share the space.", "Our own script averages the atoms' charges, and gives any maximum of the density on a bond between two like atoms of a non-metal or metalloid to those atoms.", "Electrons between the atoms, as in an electride, count as an atom's unless the density has a maximum there.", "The values leave out spin–orbit coupling."], "values": {"mean_charges_e": {"Pd": -3.55, "Au": -3.48, "Al": 1.76}, "mean_basin_volumes_Å3": {"Pd": 34.8, "Au": 37.2, "Al": 8.5}}, "structure": {"cell": {"a": 4.211, "c": 5.973}, "sites": [["Pd", "1a", 0, 0, 0], ["Au", "1d", 0.5, 0.5, 0.5], ["Al", "4i", 0, 0.5, 0.2411]], "relaxed_in": "r²SCAN", "starting_structure": "a calculated one from the Alexandria database"}, "ground_state": {"method": "r²SCAN", "program": "our DFT code", "energy_above_hull_meV_per_atom": 12, "magnetic_order": "none"}, "run_times": {"this_property": ["Our DFT code, r²SCAN single point with Bader charges (6 atoms, 810 k-points): 9 s on 4 vCPUs (AMD EPYC)."]}}